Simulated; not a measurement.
{"formula": "U2IrC2", "space_group": "I4/mmm", "property": "Mössbauer parameters", "of": {"nucleus": "193Ir"}, "method": {"name": "r²SCAN", "program": "dft", "known_error": "These runs use the DFT code's usual PAW data, as the ground state did."}, "notes": ["The hyperfine field rests on the calculated magnetic order, leaves out its orbital and dipolar parts, which can be as large, and isn't given as a value. It has hardly been tested at this nucleus, and may be several times off.", "Spin–orbit coupling is left out, which can move the gradients at and beside U and Ir. In our tests it moved some heavy elements' by next to nothing, and Bi's in Bi₂Se₃ by over half.", "The gradients are those of the magnetic state, whose order, uneven filling of the orbitals or slight distortion can give a site a gradient or an asymmetry that the structure's symmetry forbids.", "The remaining notes are on the crystal's structure and ground state.", "A partly filled 5f shell has several states in r²SCAN, and a calculation can end in one that is up to 0.1 eV per atom above the lowest, with another gap and another ranking of the magnetic orders. In our tests, r²SCAN's volumes for metals with moments on uranium ran from 4% too small to 7% too large. In our tests against measurement, r²SCAN bound uranium's carbides too weakly, by 0.05 to 0.3 eV per atom, and most where they have least carbon.", "DFT can miss strong correlation in the 5f bands of uranium, so the real states at the Fermi level may be quite different.", "r²SCAN can give a metal moments that are too large, or that the real one lacks, and can choose the wrong order."], "caution": "The crystal's structure or ground state is in some doubt; see the notes after the results.", "structure": {"cell": {"a": 3.494, "c": 12.516}, "sites": [["U", "4e", 0, 0, 0.3542], ["Ir", "2a", 0, 0, 0], ["C", "4e", 0, 0, 0.1697]], "relaxed_in": "r²SCAN", "starting_structure": "a measured one from the Crystallography Open Database"}, "values": {"sites": {"Ir": {"isomer_shift_mm_per_s": 1.51, "quadrupole_splitting_mm_per_s": -8.49, "Vzz_1e21_V_per_m2": -55.1, "asymmetry": 0, "Vzz_axis": "along c (towards a neighbouring C)", "contact_hyperfine_field_T": null}}}, "ground_state": {"method": "r²SCAN", "program": "dft", "energy_above_hull_meV_per_atom": 0, "magnetic_order": "ferromagnetic"}, "notes_on_the_results": {"notes": ["The parameters are for atoms at rest. Velocities are for the γ ray of 73 keV. The splitting has the sign of eQVzz, for the ground level's tabulated quadrupole moment Q of +751 mb (Stone, IAEA, INDC(NDS)-0833, 2021).", "At Ir the calculation gives a contact hyperfine field of −64.5 T, counted as positive along the crystal's net spin moment.", "By Löwdin's projections in the DFT code, Ir's d orbitals hold 7.75 electrons, and dxy + dx²−y² − (dxz + dyz)/2 − dz² is +0.30, with z along the axis of Vzz. These counts move charge from anions to cations, so they compare only between sites with like neighbours, and to about 0.03 electron. A positive imbalance makes Vzz more positive, but uneven p orbitals, which aren't counted, often outweigh it.", "The isomer shift is against Ir metal, from the density at the nucleus by a straight line that is fitted to the measured shifts of 7 sites. So few sites make the known error itself unsure, and five of them are complex ions, which we calculated in salts of our own choice.", "The remaining notes are on the crystal's structure and ground state.", "The ground state's moments on uranium are the spins alone, without the orbital moments that spin–orbit coupling brings. The real moments on uranium, and their order, may be quite different, and in many such metals they vanish.", "Spin–orbit coupling takes the ground state's density of states at the Fermi level from 0.67 to 0.87 per eV per atom. So large a change may come from a sharp peak, and is then unreliable."]}, "run_times": {"this_property": ["r²SCAN single point with electric field gradients (5 atoms, 6,561 k-points, spin-polarised): 88 s on 4 vCPUs (Intel Xeon).", "r²SCAN single point with electric field gradients on a coarser k-mesh as a check (5 atoms, 2,700 k-points, spin-polarised): 58 s on 4 vCPUs (Intel Xeon).", "r²SCAN single point (5 atoms, 1,176 k-points, spin-polarised): 39 s on 4 vCPUs (AMD EPYC).", "Together these used 12 vCPU-minutes."]}}